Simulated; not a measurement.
{"material": "amorphous SiO₂/largely crystalline HfO₂ with an oxide layer of 75% Lu and 25% V", "family": "dipole layers between amorphous silica and largely crystalline hafnia", "design": {"dopant": "Lu", "codopant": "V", "share": 25}, "added_cations_1e14_per_cm2": {"Lu": 5.44, "V": 1.81}, "method": "Learned potentials made this structure. NEP89 quenched the two films, and PET-MAD relaxed them, and then, with every mass set to 25 u, melted the middle of the stack at 5000 K, held it at 3200 K for 4.5 ps, cooled it to 1400 K in 9 ps and then to 100 K, and relaxed it. r²SCAN at 500 eV (PAW, Γ point, dipole correction) then relaxed it for up to 12 steps, towards 0.12 eV/Å. Atoms tagged 0 stayed where the potentials put them, and those tagged 2 moved as one body. The undoped stacks' and crystalline oxides' values were calculated beforehand in the DFT code, with the same PAW files. A threshold shift is the vacuum step of a blank, which is the same stack with a layer of HfO₂, less this stack's.", "check_against_measurements": "This method missed its check: for six elements, differences between mean shifts were 0.32 V off, where 0.25 was allowed and predicting no change gives 0.44. That supports a large change's direction, and not its size. The other quantities are unchecked. No measured shift was compared for Lu. No measured shift was compared for V.", "limits": "There is no silicon channel, gate metal or fixed charge, and the layer was put at the interface by hand. The potentials have no explicit long-range electrostatics. PET-MAD's energies favour large dipoles more than r²SCAN's do, so it probably exaggerates differences between layers. The slab's free faces can set its gap. The melt's height is fixed by an assumed volume for each oxide, which the added thickness mostly repeats.", "note": "This is one small glass. Its step scatters from glass to glass by 0.6 to 1.2 V, depending on the layer, so only the mean of many is a prediction. A state's shares are as the DFT code divides it among the atoms, and another division would give other shares.", "zero_of_the_shifts": "The blank only adds HfO₂ to HfO₂, which should shift nothing, yet its vacuum step lies 0.26 ± 0.05 V from that of the stack with no layer, for an unknown cause. So the zero of these shifts is unsure by about that much, and those from the blank were mostly more negative than the measured ones. This layer's mean shift is negative from the blank and positive from the stack with no layer, so the calculation doesn't show which way it moves a threshold.", "threshold_shift_of_all_cells_V": {"mean": -0.107, "standard_error": 0.081, "cells": 127, "mean_from_the_stack_with_no_layer": 0.166}, "r2SCAN": {"vacuum_step_hafnia_less_silica_eV": -2.521, "slab_gap_eV": 1.897, "highest_filled_state_shares": {"Si": 0.03, "O": 0.92, "Hf": 0.0, "Lu": 0.05, "V": 0.0}, "lowest_empty_state_shares": {"Si": 0.0, "O": 0.25, "Hf": 0.01, "Lu": 0.02, "V": 0.72}, "threshold_shift_V": 1.128, "largest_force_left_eV_per_angstrom": 0.067, "dopants": {"Lu": {"effective_coordination_number": 5.33, "oxygen_bond_angstrom": 2.209, "share_of_its_oxygens_on_Si": 0.44, "share_of_its_oxygens_on_Hf": 0.4}, "V": {"effective_coordination_number": 3.79, "oxygen_bond_angstrom": 1.72, "share_of_its_oxygens_on_Si": 0.0, "share_of_its_oxygens_on_Hf": 0.38}}, "Si_O_Si_bridges": 43, "oxygens_on_one_Si": 10, "O_O_bonds": 0}, "structure_from_the_learned_potentials": {"cell_angstrom": [10.5, 10.5, 29.0], "elements": "Si O O O O O O O O O Si Si O Si O O O O O Si O O Si Si Si O O Si O O O O O Si Si Si Si O O O Si O Si O O Si O Si O O O O O O O Si Si O O Si O Si Si O O Si O O O O O Si Hf Hf O Hf Hf O O O Hf O Hf O O O O O O O O O O O Hf Hf O O O O O O O O O O O Hf O O O Hf O Hf Hf O Hf O O Hf O Hf Hf O O Hf O O Hf O O Hf Hf O Hf O O O Hf O Hf O O Hf O Lu O O O V Lu O Lu O V O O O Lu O O Lu O O O Lu", "tags": "0100100000001111101000011001101000111101010101101010101100100110000111101112121222122222222111221122211212211212121112121222111221112121111212211111111111111111111111", "positions_angstrom": [[1.001, 0.464, 6.113], [0.363, 9.474, 10.094], [0.733, 9.462, 5.486], [10.414, 1.648, 5.772], [2.406, 10.381, 11.217], [9.079, 9.995, 8.45], [3.467, 5.588, 7.325], [7.79, 6.24, 5.125], [2.524, 7.428, 5.5], [0.857, 7.606, 7.438], [3.625, 1.691, 6.577], [9.263, 5.832, 5.708], [9.135, 2.557, 12.082], [3.855, 9.734, 11.422], [7.254, 4.468, 11.926], [9.771, 5.328, 11.88], [6.282, 7.209, 12.26], [1.061, 4.887, 7.675], [6.949, 8.85, 16.34], [0.24, 6.236, 8.068], [2.949, 3.075, 7.064], [9.174, 3.035, 7.805], [0.988, 7.881, 5.836], [9.205, 5.729, 10.428], [2.605, 3.92, 11.185], [4.939, 6.402, 5.177], [7.831, 2.153, 5.747], [0.005, 1.981, 11.406], [0.034, 6.298, 9.657], [4.55, 7.909, 7.257], [4.922, 1.76, 10.034], [6.599, 3.22, 7.805], [0.977, 0.293, 7.719], [2.572, 4.368, 7.938], [7.611, 2.952, 11.63], [10.482, 0.101, 9.009], [10.348, 4.863, 15.218], [7.268, 9.141, 10.337], [10.41, 6.859, 5.115], [3.799, 8.311, 12.108], [3.802, 6.824, 6.292], [7.613, 2.477, 10.061], [9.294, 2.764, 6.181], [8.36, 4.795, 9.438], [5.089, 1.95, 5.909], [6.809, 7.639, 10.78], [2.783, 4.116, 9.542], [7.906, 3.385, 8.782], [1.197, 3.104, 11.448], [3.947, 0.714, 7.81], [4.604, 0.4, 12.29], [9.305, 6.053, 7.332], [10.364, 1.512, 9.832], [6.349, 5.993, 7.287], [2.656, 5.403, 11.902], [4.918, 1.861, 11.661], [7.565, 9.588, 8.781], [6.233, 4.165, 5.35], [0.906, 8.501, 12.487], [6.339, 5.727, 5.68], [6.504, 0.295, 8.555], [4.969, 0.486, 9.048], [0.954, 9.788, 11.591], [2.498, 0.951, 5.665], [7.126, 8.416, 7.762], [6.422, 2.822, 6.218], [9.533, 4.225, 5.456], [8.608, 4.083, 18.087], [5.817, 7.084, 9.602], [3.814, 3.047, 11.871], [4.524, 9.684, 9.916], [5.906, 7.376, 7.992], [1.823, 2.779, 19.785], [8.777, 2.686, 19.669], [7.09, 1.616, 19.894], [8.808, 7.012, 23.456], [5.326, 8.041, 19.764], [1.805, 8.267, 21.872], [3.554, 9.358, 20.289], [1.808, 0.292, 22.066], [3.557, 9.679, 22.355], [5.307, 8.267, 21.874], [7.045, 5.42, 18.695], [0.061, 5.863, 23.879], [3.557, 3.056, 23.826], [8.808, 5.54, 22.07], [0.058, 8.302, 23.828], [5.306, 3.016, 21.87], [7.054, 3.055, 23.826], [7.057, 8.305, 23.831], [3.559, 0.616, 23.88], [4.932, 4.669, 14.017], [3.378, 2.544, 15.34], [0.576, 0.792, 16.356], [3.558, 4.428, 22.355], [0.058, 9.677, 22.358], [1.771, 3.985, 18.047], [0.038, 6.883, 19.958], [0.058, 3.054, 23.824], [7.057, 0.615, 23.885], [1.808, 3.017, 21.87], [3.936, 4.924, 16.451], [0.053, 1.607, 19.657], [3.558, 5.865, 23.882], [3.395, 4.175, 20.136], [8.807, 8.267, 21.874], [5.31, 0.291, 22.066], [3.611, 0.151, 18.729], [5.359, 4.249, 18.516], [5.306, 5.542, 22.067], [7.184, 4.137, 20.255], [7.057, 9.678, 22.36], [2.161, 1.503, 18.143], [1.809, 7.012, 23.454], [1.704, 2.417, 16.41], [0.046, 4.131, 20.102], [0.112, 0.144, 18.192], [8.807, 0.291, 22.071], [5.494, 6.742, 17.882], [5.308, 1.763, 23.454], [7.133, 9.379, 20.064], [8.807, 1.763, 23.455], [5.307, 7.013, 23.456], [7.056, 5.866, 23.88], [3.566, 1.604, 20.183], [5.341, 2.677, 19.776], [9.159, 9.223, 17.946], [0.058, 0.615, 23.881], [1.809, 1.764, 23.453], [3.676, 6.876, 19.815], [0.032, 9.4, 20.178], [1.805, 8.016, 19.743], [7.056, 4.428, 22.355], [7.149, 6.387, 15.689], [0.059, 4.428, 22.354], [8.682, 1.441, 17.8], [8.832, 4.485, 14.693], [8.698, 6.661, 18.228], [8.853, 8.117, 19.744], [1.81, 5.542, 22.063], [0.066, 5.491, 18.478], [3.554, 8.306, 23.825], [8.807, 3.017, 21.871], [3.524, 5.347, 18.42], [0.246, 0.614, 12.246], [6.964, 0.085, 18.247], [0.026, 3.399, 16.013], [5.177, 1.371, 18.187], [4.783, 7.482, 15.018], [5.933, 7.467, 16.212], [0.788, 6.476, 12.752], [1.809, 6.536, 18.252], [7.986, 5.918, 13.211], [6.383, 2.132, 12.315], [4.67, 3.788, 15.399], [1.862, 9.449, 18.297], [6.992, 6.854, 20.07], [6.219, 3.194, 15.926], [8.319, 2.986, 16.221], [1.119, 5.124, 14.324], [5.089, 9.322, 18.239], [8.948, 7.634, 16.116], [9.492, 7.131, 14.165], [8.278, 6.966, 10.851], [10.291, 5.92, 16.476], [4.355, 6.544, 12.93]]}, "structure_after_r2SCAN": {"cell_angstrom": [10.5, 10.5, 29.0], "elements": "Si O O O O O O O O O Si Si O Si O O O O O Si O O Si Si Si O O Si O O O O O Si Si Si Si O O O Si O Si O O Si O Si O O O O O O O Si Si O O Si O Si Si O O Si O O O O O Si Hf Hf O Hf Hf O O O Hf O Hf O O O O O O O O O O O Hf Hf O O O O O O O O O O O Hf O O O Hf O Hf Hf O Hf O O Hf O Hf Hf O O Hf O O Hf O O Hf Hf O Hf O O O Hf O Hf O O Hf O Lu O O O V Lu O Lu O V O O O Lu O O Lu O O O Lu", "tags": "0100100000001111101000011001101000111101010101101010101100100110000111101112121222122222222111221122211212211212121112121222111221112121111212211111111111111111111111", "positions_angstrom": [[1.001, 0.464, 6.113], [0.359, 9.477, 10.105], [0.733, 9.462, 5.486], [10.414, 1.648, 5.772], [2.434, 10.389, 11.161], [9.079, 9.995, 8.45], [3.467, 5.588, 7.325], [7.79, 6.24, 5.125], [2.524, 7.428, 5.5], [0.857, 7.606, 7.438], [3.625, 1.691, 6.577], [9.263, 5.832, 5.708], [9.141, 2.497, 12.092], [3.867, 9.714, 11.386], [7.258, 4.409, 11.866], [9.771, 5.225, 11.806], [6.306, 7.196, 12.25], [1.061, 4.887, 7.675], [7.229, 8.779, 16.151], [0.24, 6.236, 8.068], [2.949, 3.075, 7.064], [9.174, 3.035, 7.805], [0.988, 7.881, 5.836], [9.192, 5.7, 10.392], [2.641, 3.885, 11.152], [4.939, 6.402, 5.177], [7.831, 2.153, 5.747], [0.033, 1.977, 11.402], [0.029, 6.309, 9.66], [4.55, 7.909, 7.257], [4.932, 1.737, 10.033], [6.599, 3.22, 7.805], [0.977, 0.293, 7.719], [2.572, 4.368, 7.938], [7.629, 2.894, 11.602], [10.484, 0.097, 9.005], [10.566, 4.727, 14.969], [7.293, 9.132, 10.341], [10.41, 6.859, 5.115], [3.799, 8.289, 12.072], [3.802, 6.824, 6.292], [7.66, 2.437, 10.04], [9.294, 2.764, 6.181], [8.311, 4.816, 9.402], [5.089, 1.95, 5.909], [6.831, 7.633, 10.77], [2.8, 4.061, 9.521], [7.906, 3.385, 8.782], [1.22, 3.104, 11.456], [3.947, 0.714, 7.81], [4.615, 0.358, 12.283], [9.305, 6.053, 7.332], [10.384, 1.507, 9.837], [6.349, 5.993, 7.287], [2.738, 5.396, 11.795], [4.926, 1.82, 11.65], [7.565, 9.588, 8.781], [6.233, 4.165, 5.35], [0.985, 8.534, 12.499], [6.339, 5.727, 5.68], [6.504, 0.295, 8.555], [4.97, 0.473, 9.032], [0.991, 9.804, 11.579], [2.498, 0.951, 5.665], [7.126, 8.416, 7.762], [6.422, 2.822, 6.218], [9.533, 4.225, 5.456], [8.886, 3.814, 17.8], [5.836, 7.071, 9.605], [3.824, 3.003, 11.872], [4.547, 9.659, 9.894], [5.906, 7.376, 7.992], [2.088, 2.474, 19.482], [9.037, 2.393, 19.366], [7.362, 1.314, 19.605], [9.069, 6.684, 23.161], [5.582, 7.73, 19.47], [2.066, 7.938, 21.577], [3.829, 9.07, 19.98], [2.069, -0.036, 21.772], [3.818, 9.351, 22.061], [5.568, 7.939, 21.579], [7.292, 5.132, 18.427], [0.321, 5.534, 23.585], [3.818, 2.728, 23.532], [9.068, 5.212, 21.775], [0.318, 7.974, 23.534], [5.567, 2.688, 21.576], [7.314, 2.726, 23.531], [7.318, 7.977, 23.536], [3.82, 0.288, 23.585], [5.171, 4.629, 13.821], [3.677, 2.406, 15.069], [0.827, 0.596, 16.047], [3.818, 4.099, 22.061], [0.318, 9.349, 22.063], [2.01, 3.715, 17.763], [0.278, 6.586, 19.681], [0.319, 2.726, 23.53], [7.317, 0.287, 23.59], [2.069, 2.689, 21.576], [4.175, 4.767, 16.222], [0.328, 1.312, 19.339], [3.819, 5.537, 23.588], [3.634, 3.862, 19.869], [9.067, 7.939, 21.579], [5.57, -0.037, 21.771], [3.865, -0.144, 18.404], [5.592, 3.96, 18.277], [5.567, 5.213, 21.772], [7.46, 3.821, 19.961], [7.318, 9.349, 22.065], [2.467, 1.253, 17.806], [2.07, 6.684, 23.159], [1.978, 2.21, 16.089], [0.303, 3.823, 19.824], [0.384, -0.102, 17.85], [9.067, -0.038, 21.776], [5.772, 6.471, 17.666], [5.569, 1.434, 23.159], [7.37, 9.069, 19.752], [9.068, 1.435, 23.161], [5.568, 6.684, 23.161], [7.317, 5.538, 23.585], [3.828, 1.285, 19.88], [5.607, 2.356, 19.481], [9.461, 8.954, 17.675], [0.319, 0.287, 23.586], [2.069, 1.436, 23.159], [3.923, 6.583, 19.57], [0.297, 9.093, 19.911], [2.05, 7.738, 19.45], [7.317, 4.1, 22.06], [7.243, 6.353, 15.422], [0.319, 4.1, 22.06], [8.941, 1.17, 17.506], [9.012, 4.382, 14.557], [8.906, 6.397, 17.971], [9.114, 7.828, 19.466], [2.071, 5.214, 21.769], [0.312, 5.209, 18.204], [3.814, 7.978, 23.531], [9.067, 2.688, 21.577], [3.762, 5.07, 18.184], [0.304, 0.627, 12.265], [7.234, -0.218, 17.926], [0.316, 3.227, 15.678], [5.455, 1.057, 17.891], [4.88, 7.504, 14.977], [6.095, 7.446, 16.086], [0.817, 6.477, 12.525], [2.058, 6.263, 18.003], [8.0, 5.837, 13.161], [6.403, 2.072, 12.293], [4.945, 3.671, 15.154], [2.106, 9.183, 18.005], [7.234, 6.528, 19.837], [6.503, 3.116, 15.691], [8.606, 2.732, 15.912], [1.286, 5.093, 14.048], [5.307, 8.966, 17.869], [9.132, 7.453, 15.919], [9.626, 7.015, 13.971], [8.296, 6.944, 10.864], [10.541, 5.749, 16.25], [4.38, 6.522, 12.873]]}, "run_times": ["melt and quench of 2 cells with the learned potential PET-MAD, 64 runs (166 atoms): 2,154 to 5,784 s each on 4 vCPUs (AMD EPYC, Intel Xeon).", "r²SCAN relaxation, 128 runs (166 atoms): 105 to 1,331 s each on 16 vCPUs (AMD EPYC, Intel Xeon).", "HSE06 single point, 4 runs (166 atoms): 448 to 877 s each on 16 vCPUs (AMD EPYC, Intel Xeon)."]}